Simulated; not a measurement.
{"formula": "Ba3CaPt2O9", "space_group": "P-3m1", "property": "band gap", "method": {"name": "HSE06, without phonons or spin–orbit coupling", "program": "The DFT code, with its own PAW data", "known_error": "In our one test on a magnet of a 4d or 5d metal HSE06's gap was about 2 eV wider than the measured one, and in 44 magnetic insulators of 3d metals it missed by 0.7 eV on average."}, "notes": ["HSE06 with spin–orbit coupling isn't set up here for magnets.", "Spin–orbit coupling, which is left out, may change this gap.", "The remaining notes are on the crystal's structure and ground state.", "Without a U, r²SCAN can turn an insulating oxide or halide with moments into a metal.", "r²SCAN can give a metal moments that are too large, or that the real one lacks, and can choose the wrong order."], "caution": "Some of these results are doubtful; see the notes after them.", "structure": {"cell": {"a": 5.843, "c": 7.184}, "sites": [["Ba", "1a", 0, 0, 0], ["Ba", "2d", "1/3", "2/3", 0.3304], ["Ca", "1b", 0, 0, 0.5], ["Pt", "2d", "1/3", "2/3", 0.8392], ["O", "3e", 0.5, 0, 0], ["O", "6i", 0.1782, 0.8218, 0.6835]], "relaxed_in": "r²SCAN", "starting_structure": "a calculated one from the Alexandria database"}, "values": {"band_gap_eV": 0.44, "gap_type": null, "least_direct_gap_eV": null, "band_gap_with_spin_orbit_eV": null, "sizes_of_the_largest_moments_within_atomic_spheres_μB": {"Pt": 0.42, "O": 0.16}}, "ground_state": {"method": "r²SCAN", "program": "dft", "energy_above_hull_meV_per_atom": 31, "band_gap_eV": 0.0, "band_gap_with_spin_orbit_eV": 0.0, "magnetic_order": "ferromagnetic"}, "notes_on_the_results": {"notes": ["By itself the majority spin has a gap of 2.81 eV, and the minority spin one of 0.44.", "The band edges were sought over the whole zone, but the least direct gap wasn't.", "HSE06's state is the lowest that the DFT code found in a search among other orbitals, spin states and valences, in the ground state's cell and magnetic order.", "It lies 8.3 meV per atom below the state that HSE06 reaches without a search, which has no gap.", "Its electrons have less symmetry than the structure, which wasn't relaxed in that state.", "A distortion would probably widen the gap.", "The search can miss a lower state, and doesn't try orders of the charges or orbitals that need a larger cell.", "The gap is from a k-mesh of 100 points, and changes by under 1% on one of 294.", "HSE06 can hold up moments and open a false gap in a compound of a 4d or 5d metal that is really a metal, as many ruthenates and molybdates are.", "The remaining notes are on the crystal's structure and ground state.", "Another structure of this formula, one built by analogy with a form of Ba₃CaIr₂O₉, in space group C2/c, lies 27 meV per atom below the crystal.", "The Pt ions lie on a symmetry axis and, by a rough count from the net moment, may have their d level partly filled. Uniform strains that split it led to no clearly lower state, but no run started from a Jahn–Teller distortion that alternates from ion to ion. So r²SCAN could have missed a gap that needs such a distortion, or an order of the orbitals or charges.", "The ground state's Fermi level lies about 0.3 eV below a gap of about 1.2 eV, with 2 holes between them for every 15 atoms.", "The moments vanish in a run with spin–orbit coupling, so the magnetic order that is given may exist only without it."]}, "run_times": {"this_property": ["HSE06 single point (15 atoms, 100 k-points, spin-polarised): 1.8 min on 16 vCPUs (Intel Xeon).", "HSE06 search for a lower state of the electrons (15 atoms, 100 k-points, spin-polarised): 22 min on 16 vCPUs (Intel Xeon).", "HSE06 single point with a search for the band edges (15 atoms, 100 k-points, spin-polarised): 1.9 min on 16 vCPUs (Intel Xeon).", "HSE06 single point with a search for the band edges, on a denser k-mesh (15 atoms, 294 k-points, spin-polarised): 5.0 min on 16 vCPUs (Intel Xeon).", "Together these used 8.3 vCPU-hours."]}}